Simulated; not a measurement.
{"formula": "Ba3Rh7B2", "space_group": "R-3m", "property": "optical response and colour of a metal", "method": {"name": "r²SCAN", "program": "dft", "known_error": "In our tests on 21 metals, its reflectance near 633 nm missed the measured one by 4 percentage points in the median, but by 19 to 28 in copper, TiN and AuAl₂, and in an earlier test by 38 in VN."}, "notes": ["The spectrum is that of independent particles, without local fields or spin–orbit coupling. The free electrons' damping isn't calculated, but taken as 0.1 eV. The transitions between bands are smeared by 0.1 eV, and their lifetimes, which would smooth peaks and dips, are left out.", "A reflectance is a flat surface's at normal incidence, and the colour is that of its mirror reflection in daylight. They and ε are means over polarisations. The film is free-standing and has that mean ε, and the sunlight is AM1.5G. The sphere is far smaller than the wavelength, and a value for a range is a mean over photon energy.", "The lowest plasmon is taken as the first energy at which ε₁ rises through zero with an ε₂ under 2, or under 5 if that zero is sharp. The strongest peak of energy loss can lie far higher. Over 8 eV ε₁ often grazes zero, so the plasmon can be many eV wide, and another zero could have counted. Its energy hasn't been tested against measurement."], "structure": {"cell": {"a": 5.632, "c": 22.891}, "sites": [["Ba", "3a", 0, 0, 0], ["Ba", "6c", 0, 0, 0.1446], ["Rh", "3b", 0, 0, 0.5], ["Rh", "18h", 0.1603, 0.8397, 0.3966], ["B", "6c", 0, 0, 0.3304]], "relaxed_in": "r²SCAN", "starting_structure": "a calculated one from the Open Quantum Materials Database"}, "values": {"unscreened_plasma_energy_of_free_electrons_eV": 3.39, "least_unscreened_plasma_energy_over_polarisations_eV": 2.86, "polarisation_of_plasmon_and_onset": "along c", "lowest_plasmon_eV": 11.19, "interband_onset_eV": null, "reflectance_percent": {"450 nm": 45, "550 nm": 51, "633 nm": 56, "650 nm": 56}, "permittivity_at_633_nm": {"ε1": -3.0, "ε2": 16}, "interband_ε2": {"0.5 eV": 79, "0.75 eV": 54, "1 eV": 40, "1.25 eV": 31, "1.5 eV": 21, "2 eV": 16, "3 eV": 12, "5 eV": 7.3}, "plasmonic_quality_−ε1/ε2_at_633_nm": 0.19, "colour_CIELAB": {"L*": 77, "a*": 2, "b*": 6, "C*": 7}, "sunlight_absorbed_by_an_opaque_piece_percent": 41, "daylight_through_a_10_nm_film_percent": 31, "width_of_hyperbolic_range_eV": 0.0, "absorption_of_a_small_sphere_in_water_um2_per_um3": {"400 to 700 nm": 19, "700 to 1350 nm": 5.3}, "mean_interband_ε2_from_800_to_2500_nm": 42}, "ground_state": {"method": "r²SCAN", "program": "dft", "energy_above_hull_meV_per_atom": 0, "magnetic_order": "none"}, "notes_on_the_results": {"notes": ["The free electrons' plasma energy is 3.39 eV (2.9 across c and 4.3 along c). The plasmon is given for light polarised along c, where the crystal conducts best. That polarisation's ε₁ first rises through zero at 3.31 eV, but with an ε₂ of 9.8 that is too damped to count as a plasmon. The lowest zero that is sharp, or has little loss, is the plasmon at 11.19 eV.", "For light polarised along c, the ε₂ of the transitions between bands is already over 1 at 0.3 eV, the lowest energy that is looked at, so no onset is given. A clear window, in which it stays under 1 just above the plasmon, is looked for only where the plasmon lies under 5 eV.", "At 633 nm, depending on the polarisation, it reflects 53% across c and 61% along c, a contrast of 8 points.", "The absorption of a small sphere of it in water has no strong, clear peak between 0.5 and 5 eV, but rises to 68 μm² per μm³ by 5 eV. The sphere's plasmon needs ε₁ near −3.5 and a small ε₂.", "From 2.25 eV to 3.31 eV, ε₁ is negative for one polarisation and positive for another, and that is the widest of several such stretches. But to count as hyperbolic it has to be larger in size than ε₂ in both, and no such range is 0.05 eV wide. Within that stretch it comes nearest at 2.61 eV, where ε is 1.5 + 14i across c and −1.0 + 9.5i along c."]}, "run_times": {"this_property": ["r²SCAN single point with independent-particle optics (12 atoms, 320 k-points, 191 bands, k·p interpolation between the k-points): 2.2 min on 4 vCPUs (AMD EPYC)."]}}